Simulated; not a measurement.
{"formula": "CsBiF6", "space_group": "R-3", "property": "point defect", "of": {"defect": "S on F's site"}, "method": {"name": "r²SCAN supercell at one k-point, searched from several starting structures in PBEsol, corrected for its size, and set against HSE06's band edges", "program": "VASP 6.6.1, with our DFT code for the band edges and the permittivity, and pydefect 0.10.1 for the correction", "known_error": "Twenty-four acceptors' levels were 0.26 eV from measured ones on average, and mostly too deep; formation energies were 0.5 eV off for Schottky and Frenkel pairs, nearly all in halides, and a like calculation of neutral oxygen vacancies was 0.8 eV off."}, "notes": ["Charges from +3 to −1 were calculated, in a supercell of 48 atoms whose images lie 9.6 Å apart. There, at one mean-value k-point, away from Γ, VASP relaxed 15 defect structures with PBEsol, and then, with r²SCAN, the best at each charge that the defect held. A relaxation stops, often at its first step in the second functional, once it is predicted to gain under 4 meV more in the first or 8 meV in the second, and that gain is counted. One that runs out of steps may have up to 50 meV left. The size correction (after Kumagai and Oba) uses a static permittivity of 5.0 to 5.3 by axis.", "Only the nearest neighbours are listed, so longer bonds may be left out.", "The remaining notes are on the crystal's structure and ground state.", "The gap of a halide in r²SCAN is typically 25 to 35% too narrow, by our tests."], "caution": "Some of these results are doubtful; see the notes after them.", "structure": {"cell": {"a": 7.975, "c": 8.173}, "sites": [["Cs", "3a", 0, 0, 0], ["Bi", "3b", 0, 0, 0.5], ["F", "18f", 0.0503, 0.2229, 0.6456]], "relaxed_in": "r²SCAN", "starting_structure": "a measured one from the Crystallography Open Database"}, "values": {"stable_charges": null, "transition_levels": null, "formation_energy_with_fermi_level_at_valence_band_top_eV": null, "formation_energy_with_fermi_level_in_mid_gap_eV": null}, "ground_state": {"method": "r²SCAN", "program": "our DFT code", "energy_above_hull_meV_per_atom": 0, "magnetic_order": "none"}, "notes_on_the_results": {"notes": ["The band edges are HSE06's, by our DFT code, 5.4 eV apart. Aligned by the mean electrostatic potential, HSE06's valence-band top lies 1.10 eV below r²SCAN's, and its conduction-band bottom 0.41 eV above r²SCAN's, whose gap is 3.89 eV with the supercell's settings. These values leave out spin–orbit coupling, which widens the ground state's gap by 0.02 eV. Unless it is said below, a deep level stays put while those edges move, so its depth changes by that edge's shift.", "The defect's levels aren't settled, since at a charge of +3, +2 and +1 the whole cell rearranged. Started from the same rearrangement, the perfect supercell gains nothing that matters in PBEsol, so the rearrangement is the defect's own, and reaches too far for this cell.", "The study goes on without counting those runs of the defect, so none of the numbers below is settled. That leaves no calculated state at a charge of +3 and +2, though one there may be stable. It may lie far lower, so any formation energy below may be far too high, and any charge beyond those that were calculated is a guess. As the Fermi level rises through the gap, the defect's charge goes from +1 to 0, then −1. (+1/0) lies 3.15 eV above the valence-band top and 2.25 eV below the conduction-band bottom. (0/−1) lies 4.23 eV above the valence-band top and 1.16 eV below the conduction-band bottom. A missing state could only deepen the acceptor level.", "At a charge of −1, it has 1 F at 1.66 Å, where F had 1 Bi at 2.01 Å (of which 1 Bi is now 2.51 Å away), and lies 0.5 Å off the site, and one F atom has moved 1.5 Å towards the defect's site. At a charge of 0, with one unpaired electron and 94% of the atoms' spin on one Bi and four F, it has 1 F at 1.67 Å, where F had 1 Bi at 2.01 Å (of which 1 Bi is now 2.52 Å away), and lies 0.6 Å off the site, and one F atom has moved 1.3 Å towards the defect's site. At a charge of +1, it has 2 F at 1.80 to 2.06 Å, where F had 1 Bi at 2.01 Å (of which 1 Bi is now 2.58 Å away), and lies 0.9 Å off the site, and one F atom has moved 1.2 Å towards the defect's site.", "Formation energy, not settled: 7.66 eV with the Fermi level in mid-gap (4.96 eV at the valence-band top and 6.95 eV at the conduction-band bottom), under the conditions of growth that favour the defect most, with chemical potentials, counted from the elements at 0 K, of −5.49 eV for S and −1.32 eV for F, in equilibrium with solid Cs₃BiF₈ from Alexandria, solid SF₆ from the Materials Project and solid CsBi₃F₁₀ from Alexandria.", "At a charge of −1 the defect can capture a hole from the valence-band top, which frees 4.23 eV. Its luminescence isn't settled, since its levels aren't, so these numbers are only for information. The atoms then move, by 5.6 amu^½ Å in mass-weighted distance, and give 0.88 eV to phonons, so the emission peaks at 3.35 eV. Of that relaxation, 0.34 eV is the correction for the cell's size, mostly for the ions' polarisation beyond it. The motion and its forces are only those within the cell. By the forces that set off that motion, the phonons' mean energy is 38 meV, and so the Huang–Rhys factor is 23. That makes the band 0.43 eV wide at half its height in the cold, and 0.54 eV at 300 K. The two states' parabolas cross 3.2 eV up, which is the classical barrier to capture without light. Any error in HSE06's gap passes into these energies.", "At a charge of +3, +2 and +1 at least one starting structure didn't settle, or rearranged the whole cell, and is left out. Not every starting structure settled in the search for a distortion that traps an electron at a charge of +1, so a lower state at a charge of 0 may have been missed.", "These further numbers aren't settled. States at a charge of +3, +2 and +1 aren't counted, since the whole cell rearranged. If they are counted, then by r²SCAN's own states, at +3, +2, +1, 0 and −1, (+3/+1) lies 2.11 eV below the conduction-band bottom, (+1/0) lies 1.88 eV below the conduction-band bottom and the uncounted state at a charge of +2 misses being stable by 1.52 eV. The formation energy in mid-gap is then 6.11 eV, under the conditions of growth that favour the defect most. At a charge of 0 the search for a trapped electron found one that is bound by 2.28 eV, but its level reached the gap's other edge, where this method can't follow it. The distortion that traps the electron costs 0.84 eV, so that its light would peak at 2.27 eV."]}, "run_times": {"this_property": ["Our DFT code, r²SCAN single point (8 atoms, 81 k-points): 3 s on 4 vCPUs (AMD EPYC 9R45).", "Our DFT code, HSE06 single point with band energies (8 atoms, 54 k-points, bands at 1 k-point): 17 s on 16 vCPUs (Intel Xeon).", "Our DFT code, r²SCAN single point with band energies (8 atoms, 128 k-points, bands at 4 k-points): 7 s on 4 vCPUs (Intel Xeon).", "Our DFT code, r²SCAN DFPT Γ-point phonons, permittivity and Born charges with their ground state (8 atoms, 81 k-points, further k-points of its own for the field's response): 14 s on 16 vCPUs (AMD EPYC).", "pydefect, finite-size charge corrections, 21 runs: 2 to 3 s each on 4 vCPUs, summing to 53 s.", "Its runs, timed or not, include those on the perfect crystal, and any on an element, but not those behind its hull of competing phases."]}}